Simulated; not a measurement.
{"formula": "AgAsF6", "space_group": "R-3", "property": "Seebeck coefficient against doping and temperature", "of": {"carriers": "electrons"}, "method": {"name": "Boltzmann equation at a constant relaxation time, on HSE06's bands with spin–orbit coupling, as our own script fitted them to its levels and r²SCAN's", "program": "The DFT code and BoltzTraP2 26.3.1", "known_error": "In our only tests with gaps over 1 eV in r²SCAN, on three oxides and TiCoSb, whose gaps reach 2.2 eV, it fell short of all 14 measured coefficients, typically by a third."}, "notes": ["BoltzTraP2 interpolated the bands from 91 k-points that symmetry leaves distinct, and misses further points near the edges by about 1 meV.", "Each mass is that of one parabolic band with as many electrons and the same conductivity or Seebeck coefficient.", "The values without an axis are for grains of all orientations side by side.", "While one sign of carrier conducts, the coefficient depends on how the relaxation time changes with energy, and not on its length. The second set of values has scattering in proportion to the density of states, which in doped crystals missed measurements by more, nearly always falling short, and sometimes had the wrong sign.", "The highest power factor is sought among the dopings of 10¹⁷ to 10²¹ per cm³ that give the coefficient the carriers' own sign, and leave the Fermi level within 0.5 eV of the gap.", "Doping only moves the Fermi level in the static crystal's bands, which is crude at 10²¹ per cm³. Phonon drag and polarons are left out, and whether the crystal can be so doped or so heated isn't calculated.", "The remaining notes are on the crystal's structure and ground state.", "r²SCAN puts Cu's and Ag's filled d levels too high, so such a compound's gap is typically 1 to 2 eV too narrow, and can close."], "caution": "Some of these results are doubtful; see the notes after them.", "values": {"net_doping_per_cm3": [1e+18, 1e+19, 1e+20, 1e+21], "seebeck_coefficient_microvolt_per_K": {"300 K": [-432, -239, -83, null], "600 K": [-522, -326, -146, null], "900 K": [-576, -378, -190, null]}, "seebeck_coefficient_with_scattering_by_density_of_states_microvolt_per_K": {"300 K": [-383, -195, -57, null], "600 K": [-474, -279, -108, null], "900 K": [-527, -330, -147, null]}, "seebeck_coefficient_by_axis_microvolt_per_K": {"a": {"300 K": [-432, -239, -83, null], "600 K": [-522, -326, -146, null], "900 K": [-575, -378, -190, null]}, "c": {"300 K": [-432, -239, -83, null], "600 K": [-522, -326, -146, null], "900 K": [-576, -378, -191, null]}}, "conductivity_over_relaxation_time_1e18_per_ohm_m_s": {"300 K": [0.045, 0.45, 4.4, null], "600 K": [0.044, 0.44, 4.3, null], "900 K": [0.043, 0.43, 4.2, null]}, "conductivity_over_relaxation_time_by_axis_1e18_per_ohm_m_s": {"a": {"300 K": [0.044, 0.43, 4.2, null], "600 K": [0.043, 0.43, 4.2, null], "900 K": [0.042, 0.42, 4.1, null]}, "c": {"300 K": [0.047, 0.47, 4.6, null], "600 K": [0.046, 0.46, 4.5, null], "900 K": [0.045, 0.45, 4.5, null]}}, "fermi_level_above_the_conduction_band_bottom_eV": {"300 K": [-0.06, 0.0, 0.12, null], "600 K": [-0.18, -0.06, 0.1, null], "900 K": [-0.33, -0.14, 0.07, null]}, "conductivity_mass_in_electron_masses": {"300 K": [0.63, 0.63, 0.65, null], "600 K": [0.64, 0.64, 0.66, null], "900 K": [0.66, 0.66, 0.67, null]}, "seebeck_mass_in_electron_masses": {"300 K": [0.62, 0.62, 0.63, null], "600 K": [0.63, 0.63, 0.63, null], "900 K": [0.63, 0.63, 0.63, null]}, "highest_power_factor_over_relaxation_time_1e10_W_per_m_K2_s": {"300 K": 3.3, "600 K": 9.2, "900 K": 17}, "doping_at_that_power_factor_per_cm3": {"300 K": 4e+19, "600 K": 1e+20, "900 K": 2e+20}, "seebeck_coefficient_at_that_power_factor_microvolt_per_K": {"300 K": -129, "600 K": -130, "900 K": -136}, "gap_of_these_bands_eV": 4.39}, "structure": {"cell": {"a": 5.17, "c": 14.512}, "sites": [["Ag", "3a", 0, 0, 0], ["As", "3b", 0, 0, 0.5], ["F", "18f", 0.0377, 0.292, 0.4306]], "relaxed_in": "r²SCAN", "starting_structure": "a calculated one from the Alexandria database"}, "ground_state": {"method": "r²SCAN", "program": "dft", "energy_above_hull_meV_per_atom": 0, "magnetic_order": "none"}, "notes_on_the_results": {"notes": ["The bands are r²SCAN's, corrected by a fit to HSE06's own levels at 49 k-points. Near the edges the fit misses a point that is left out of it by about 1 meV, on average.", "The bands have a gap of 4.39 eV, against a gap of 2.80 eV in r²SCAN with spin–orbit coupling.", "Within 0.3 eV of their bottom, the conduction bands have minima at Γ (one valley).", "A null Seebeck coefficient at one doping is where the Fermi level would lie over 0.5 eV beyond the gap, which wasn't calculated."]}, "run_times": {"this_property": ["r²SCAN+SOC single point with band energies, 2 runs (8 atoms, 98 k-points): 9 s (bands at 60 k-points) and 9 s (bands at 56 k-points) on 16 vCPUs (AMD EPYC).", "r²SCAN+SOC single point with band energies, 3 runs (8 atoms, 98 k-points): from 13 s (bands at 3 k-points) to 16 s (bands at 10 k-points) on 4 vCPUs (Intel Xeon), summing to 43 s.", "Gaussian-process model of a hybrid's correction to the bands, 3 runs: 1 s each on 4 vCPUs (Intel Xeon), summing to 3 s.", "HSE06+SOC single point with band energies, 2 runs (8 atoms, 50 k-points, light settings): 56 s (bands at 17 k-points) and 61 s (bands at 22 k-points) on 16 vCPUs (AMD EPYC).", "BoltzTraP2, band interpolation and Boltzmann transport (8 atoms, 6 bands, 91 irreducible k-points): 7 s on 4 vCPUs (Intel Xeon).", "BoltzTraP2, band interpolation and search for valleys (8 atoms, 6 bands, 91 irreducible k-points): 3 s on 4 vCPUs (Intel Xeon).", "Together these used 40 vCPU-minutes."]}}